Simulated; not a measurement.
{"formula": "CsRbAu4P2", "space_group": "I-4m2", "property": "refractive index and optical absorption", "method": {"name": "r²SCAN+rVV10 by independent particles, moved to HSE06's gap, without excitons, local fields, phonons or spin–orbit coupling", "program": "dft", "known_error": "In our tests on 54 crystals with direct gaps over 1.2 eV, it missed the refractive index measured below the gap by 3% on average, while Abbe numbers were about a quarter too high, and absorption near the edge was often only half the measured."}, "notes": ["If p, d or f levels of Au form a band edge, spin–orbit coupling mixes them, which can shrink the spread between polarisations.", "The onsets share the error of HSE06's gap. In our tests on 150 semiconductors to which it gave 1 to 4 eV, HSE06 missed the measured gap by 0.3 eV on average, and was up to about 1 eV too narrow in ionic ones.", "The remaining notes are on the crystal's structure and ground state.", "The gap in r²SCAN+rVV10 is typically 20 to 30% too narrow, by our tests.", "With spin–orbit coupling a gap in r²SCAN+rVV10 is usually too narrow, so it needn't be nearer the real one than the gap without."], "caution": "Some of these results are doubtful; see the notes after them.", "values": {"refractive_index_at_long_wavelengths": 3.02, "electronic_permittivity": 9.11, "refractive_index_at_589_nm": 4.59, "refractive_index_at_589_nm_by_polarisation": {"across c": 3.75, "along c": 6.02}, "birefringence_at_long_wavelengths": 0.443, "birefringence_at_589_nm": 2.27, "abbe_number": null, "onset_of_direct_absorption_at_1_per_μm_eV": 1.44, "onset_above_band_gap_eV": 0.01, "onset_of_direct_absorption_at_10_per_μm_eV": 1.83, "direct_absorption_at_589_nm_per_μm": 35, "efficiency_of_an_ideal_solar_cell_0.5_μm_thick_by_direct_absorption_percent": 32.4}, "structure": {"cell": {"a": 5.925, "c": 14.412}, "sites": [["Cs", "2a", 0, 0, 0], ["Rb", "2c", 0, 0.5, 0.25], ["Au", "8i", 0.2485, 0, 0.3741], ["P", "2b", 0, 0, 0.5], ["P", "2d", 0, 0.5, 0.75]], "relaxed_in": "r²SCAN+rVV10", "starting_structure": "a calculated one from the Open Quantum Materials Database"}, "ground_state": {"method": "r²SCAN+rVV10", "program": "dft", "energy_above_hull_meV_per_atom": 25, "magnetic_order": "none"}, "notes_on_the_results": {"notes": ["Every transition is moved up by 0.32 eV, which makes the least direct gap 1.44 eV, as in HSE06. That is also its band gap.", "The transition across r²SCAN+rVV10's least direct gap, at Γ, is allowed: its Kane energy 2|p|²/m is 5.72 eV, as a mean over polarisations (8.6 across c and 0.00 along c). That is summed over the 2 transitions within about 0.03 eV of the lowest.", "Some polarisation reaches 1 per μm at 1.44 eV, and at 1.90 eV all of them do, a spread of 0.46 eV. By axis, it is first reached at 1.44 eV across c and 1.90 eV along c.", "Up to 8 eV, the mean ε₂, smoothed by 0.1 eV, has peaks of 16 at 2.2 eV and 3.7 at 7.3 eV.", "Light of 589 nm lies above the direct gap, so the index there is the real part of a complex one, which we haven't tested and which can change fast with the wavelength. The mean index doesn't rise from 656 nm to 486, where it is 4.14 and 2.84, so it has no Abbe number.", "Sunlight (AM1.5G) offers 31.4 mA/cm² above the band gap of 1.44 eV, of which a film 500 nm thick on a mirror, with no reflection at its front, absorbs 30.9. With only the radiative loss of a perfect absorber with that gap, a film's efficiency would be 32.4%.", "Spin–orbit coupling, which is left out, narrows the least direct gap by 0.16 eV, and may move the onsets by as much.", "The remaining notes are on the crystal's structure and ground state.", "The crystal's relaxation began in space group I-4 with 8 atoms in the primitive cell, and ended within 0.03 Å of the higher symmetry of space group I-4m2."]}, "run_times": {"this_property": ["HSE06 single point with band energies (8 atoms, 75 k-points, bands at 5 k-points): 16 s on 16 vCPUs (AMD EPYC).", "r²SCAN+rVV10 single point with independent-particle optics (8 atoms, 75 k-points, 97 bands, k·p interpolation between the k-points): 32 s on 4 vCPUs (Intel Xeon).", "r²SCAN+rVV10 single point with independent-particle optics (8 atoms, 75 k-points, 1 k-point for the optics, 14 empty bands): 22 s on 4 vCPUs (AMD EPYC).", "Together these used 7.9 vCPU-minutes."]}}